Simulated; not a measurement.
{"molecule": "Pt(PF3)2", "what": "How bis(trifluorophosphine)platinum ionises, takes up an electron and breaks into ions, in the gas", "formula": "F6P2Pt", "ligands": {"PF3": "trifluorophosphine"}, "about": "Each species is calculated as one molecule in vacuum, in its lowest form found. Molecules are chosen to fill series, and some have never been made.", "series": ["The ions of M(PF3)2, in the gas", "The ions of Pt(PF3)ₙ, in the gas", "Ions by the loss of PF3 from M(PF3)2, in the gas", "Ions by the loss of PF3 from Pt(PF3)ₙ, in the gas"], "method": {"program": "PySCF 2.15.1, with density fitting. Our own code converges most of its orbitals, by direct minimisation, moves the atoms, and does some of its sums in a faster order.", "structures": "Relaxed in ωB97X-D3(BJ) and def2-TZVP (def2-SVP on C and H past 12 atoms), with core potentials beyond Kr, and with diffuse s and p functions for an anion. Differences of its forces gave the harmonic vibrations. Hirshfeld's charges and spins rest on spherical, spin-restricted Hartree–Fock atoms in their ground configurations, with fractional fillings.", "search": "A neutral's shapes, conformers and spins were searched with the learned potential OrbMol-v2, and then with DFT. Each ion was relaxed in its likely spins, first in def2-SVP, from the neutral's structure, from forms that the potential proposed and, with up to 8 atoms, from stretched and bent ones. It's the lowest form that any start reached, even if its bonds changed. Other isomers weren't searched for, and may lie lower.", "energies": "Differences of single points on those structures, with all electrons and scalar relativity (X2C), in x2c-TZVPPall with diffuse s, p and d functions (on H, x2c-TZVPall with a diffuse s). Each electronic state is the lowest found in ωB97X-D3(BJ), and the other methods start from it. Open shells are unrestricted, and so is a singlet where that was found to lower it. The main method is ωB97M-V, whose VV10 term is added after convergence, and B2GP-PLYP is a double hybrid. Each species has the spin that is lowest in ωB97M-V, unless all three other functionals put another lower. PBE0, and r²SCAN more so, tend to spread a hole or an extra electron too widely, which makes such ions too stable. An anion counts only if it holds its electron, in ωB97M-V and at its own structure, since the energy of one that doesn't depends on the basis.", "shared_terms": "Every method's value includes the same spin–orbit shift, from two-component X2C with Boettger's screening, in a split-valence basis, with 30% exact and 70% non-collinear Slater exchange, whose spin part is scaled where a transition metal's spin would otherwise change. In tests that scaling itself lowered a state by up to 0.14 eV (2% of an ionisation energy), and which states had it isn't recorded. The shift can also miss much of a degenerate level's lowering, which matters most in small radicals of heavy metals. Adiabatic values and thresholds are for 0 K, with the same unscaled zero-point energies. Vertical ones have none. An affinity is positive where the anion lies below the neutral.", "neutrals_whose_search_was_refined_in_PBE0-D3(BJ)_in_dft": ["Pt(PF3)2", "Pt(PF3)", "PF3"]}, "checks_against_measurements": ["On 24 measured vertical ionisation energies of transition metals' compounds (d⁰ and d¹⁰ halides and oxides, metallocenes and two carbonyls), ωB97M-V is off by a mean of 0.22 eV (2.3%), which passes the limit of 5% that was set beforehand, as do its trends. It had no case like this one, so this counts as unchecked.", "On 23 measured adiabatic ionisation energies of transition metals' compounds (small oxides, carbonyls, Cp compounds and three monofluorides), ωB97M-V is off by a mean of 0.22 eV (2.9%), which passes the limit of 5% that was set beforehand, as do its trends. It had no case like this one, so this counts as unchecked.", "On 36 measured adiabatic electron affinities of transition metals' compounds (mostly oxides and carbonyls, with only two halides), ωB97M-V is off by a mean of 0.20 eV (9.8%), which passes the limit of 12% that was set beforehand, as do its trends. It had no case like this one, so this counts as unchecked.", "On 14 measured vertical detachment energies (two thirds of them of metal halides' closed-shell anions), ωB97M-V is off by a mean of 0.13 eV (2.7%), but that is too few to judge. It gave no value for 1 more. Its mean signed error is -2.0%, and its largest is 0.22 eV. Its differences between related molecules are 17% off, and 5 of the 5 that are clearly not zero have the right sign. The other methods' mean errors are PBE0-D3(BJ) 11.1% on 14, r²SCAN-D4 15.0% on 14, B2GP-PLYP-D3(BJ) 5.4% on 14, CCSD(T) 1.2% on 14.", "On 16 measured thresholds of dissociative ionisation (of halomethanes, three hydrides and three carbonyls), ωB97M-V is off by a mean of 0.25 eV (2.1%), which passes the limit of 3% that was set beforehand, as do its trends. It had no case like this one, so this counts as unchecked.", "Vertical affinities and the other thresholds have no check of their own."], "check_of_the_search": "120 of these molecules, of up to 25 atoms, were drawn at random and calculated again from other starts, with twice the search. Of 63 main-group ones, 59 kept their ionisation energies and adiabatic affinity within 0.05 eV (about 0.5% of an ionisation energy), and in 1 a value changed by over 0.2 eV or only one search found the ion. Of 57 with a transition metal, 54 kept their ionisation energies and adiabatic affinity within 0.05 eV (about 0.5% of an ionisation energy), and in none a value changed by over 0.2 eV or only one search found the ion.", "check_in_a_second_code": "Psi4 1.11 repeated ωB97M-V's single points for 56 small molecules drawn at random, from its own first guess and with no search for the electronic state. Of 99 adiabatic ionisation energies and affinities, 88 agree within 0.02 eV (about 0.2% of an ionisation energy, or 1% of an affinity), and 9 differ by over 0.1 eV. In 8 of those Psi4's total energies are the higher, as they would be if it stopped in a higher state. The median difference is 0.3 meV. ", "doubts": ["Some of these results are doubtful; see the notes after them."], "ionisation": {"vertical_ionisation_energy": {"eV": {"ωB97M-V": 9.08, "PBE0-D3(BJ)": 9.19, "r²SCAN-D4": 9.25, "B2GP-PLYP-D3(BJ)": 9.45}, "agreement": "They agree on its sign, and span 0.37 eV (4% of ωB97M-V's).", "of_which_eV": {"spin–orbit": -0.25}}, "adiabatic_ionisation_energy": {"eV": {"ωB97M-V": 8.39, "PBE0-D3(BJ)": 8.52, "r²SCAN-D4": 8.71, "B2GP-PLYP-D3(BJ)": 8.75}, "agreement": "They agree on its sign, and span 0.36 eV (4% of ωB97M-V's).", "of_which_eV": {"zero-point": 0.03, "spin–orbit": -0.28}}, "the_ion's_relaxation_from_the_neutral's_structure_in_ωB97M-V_eV": -0.7, "the_orbital_that_is_emptied_in_ωB97M-V": {"percent_on": {"Pt 5d": 57, "Pt 6s": 31, "P 3p": 6}, "rms_radius_Å": 1.4, "without_that_electron_it_is_a": "doublet"}}, "attachment": {"vertical_electron_affinity": {"eV": {"ωB97M-V": 0.66, "PBE0-D3(BJ)": 0.76, "r²SCAN-D4": 0.81, "B2GP-PLYP-D3(BJ)": 0.71}, "agreement": "They agree on its sign, and span 0.15 eV (23% of ωB97M-V's).", "of_which_eV": {"spin–orbit": 0.08}}, "adiabatic_electron_affinity": {"eV": {"ωB97M-V": 1.05, "PBE0-D3(BJ)": 1.13, "r²SCAN-D4": 1.24, "B2GP-PLYP-D3(BJ)": 1.08}, "agreement": "They agree on its sign, and span 0.19 eV (18% of ωB97M-V's).", "of_which_eV": {"zero-point": 0.04, "spin–orbit": 0.06}}, "anion's_vertical_detachment_energy": {"eV": {"ωB97M-V": 1.36, "PBE0-D3(BJ)": 1.47, "r²SCAN-D4": 1.54, "B2GP-PLYP-D3(BJ)": 1.45}, "agreement": "They agree on its sign, and span 0.18 eV (13% of ωB97M-V's).", "of_which_eV": {"spin–orbit": 0.05}}, "the_ion's_relaxation_from_the_neutral's_structure_in_ωB97M-V_eV": -0.37, "the_extra_electron's_orbital_in_the_relaxed_anion_in_ωB97M-V": {"percent_on": {"P 3p": 42, "Pt 6s": 18, "F 2p": 7, "P 3s": 4, "beyond the free atoms' filled and partly filled shells": 25}, "rms_radius_Å": 2.4, "without_that_electron_it_is_a": "singlet"}}, "breaking": {"a_threshold_is": "The least energy that an electron has to bring, for two parts at rest in their lowest forms. An ion can appear later than that, since no barrier or rate of breaking is calculated, and attachment happens only at the molecule's resonances, which aren't calculated either. A negative threshold means that the step gives out energy. To break a bond into neutrals or an ion pair, an electron usually has to excite the molecule first, which can take several eV more than the energy given. Only the breaks that are listed were calculated, and another, such as one within a ligand or the loss of H2 or HX, may need less.", "breaks": [{"parts": [{"species": "Pt(PF3)", "name": "(trifluorophosphine)platinum", "spins": {"Pt(PF3)": "singlet", "Pt(PF3)⁺": "doublet", "Pt(PF3)⁻": "doublet"}, "in_ωB97M-V_eV": {"adiabatic ionisation energy": 8.5, "adiabatic electron affinity": 1.19}}, {"species": "PF3", "name": "phosphorus trifluoride", "spins": {"PF3": "singlet", "PF3⁺": "doublet", "PF3⁻": "doublet"}, "in_ωB97M-V_eV": {"adiabatic ionisation energy": 11.4, "adiabatic electron affinity": -0.36}}], "thresholds": [{"bond dissociation energy at 0 K": "Pt(PF3)2 → Pt(PF3) + PF3", "eV": {"ωB97M-V": 1.81, "PBE0-D3(BJ)": 1.97, "r²SCAN-D4": 2.04, "B2GP-PLYP-D3(BJ)": 1.96}, "agreement": "They agree on its sign, and span 0.23 eV (13% of ωB97M-V's).", "of_which_eV": {"zero-point": -0.05, "spin–orbit": 0.02}}, {"dissociative ionisation": "e⁻ + Pt(PF3)2 → Pt(PF3)⁺ + PF3 + 2 e⁻", "eV": {"ωB97M-V": 10.31, "PBE0-D3(BJ)": 10.62, "r²SCAN-D4": 10.86, "B2GP-PLYP-D3(BJ)": 10.83}, "agreement": "They agree on its sign, and span 0.55 eV (5% of ωB97M-V's).", "of_which_eV": {"zero-point": -0.03, "spin–orbit": -0.24}, "dissociation_energy_of_Pt(PF3)2⁺_into_these_in_ωB97M-V_eV": 1.92}, {"dissociative ionisation": "e⁻ + Pt(PF3)2 → Pt(PF3) + PF3⁺ + 2 e⁻", "eV": {"ωB97M-V": 13.21, "PBE0-D3(BJ)": 13.15, "r²SCAN-D4": 13.06, "B2GP-PLYP-D3(BJ)": 13.21}, "agreement": "They agree on its sign, and span 0.15 eV (1% of ωB97M-V's).", "of_which_eV": {"zero-point": -0.02, "spin–orbit": 0.02}, "dissociation_energy_of_Pt(PF3)2⁺_into_these_in_ωB97M-V_eV": 4.82}, {"dissociative attachment": "e⁻ + Pt(PF3)2 → Pt(PF3)⁻ + PF3", "eV": {"ωB97M-V": 0.62, "PBE0-D3(BJ)": 0.66, "r²SCAN-D4": 0.62, "B2GP-PLYP-D3(BJ)": 0.64}, "agreement": "They agree on its sign, and span 0.04 eV (6% of ωB97M-V's).", "of_which_eV": {"zero-point": -0.08, "spin–orbit": -0.03}, "dissociation_energy_of_Pt(PF3)2⁻_into_these_in_ωB97M-V_eV": 1.66}, {"dissociative attachment": "e⁻ + Pt(PF3)2 → Pt(PF3) + PF3⁻", "eV": {"ωB97M-V": 2.17, "PBE0-D3(BJ)": 2.17, "r²SCAN-D4": 2.21, "B2GP-PLYP-D3(BJ)": 2.3}, "agreement": "They agree on its sign, and span 0.13 eV (6% of ωB97M-V's).", "of_which_eV": {"zero-point": -0.13, "spin–orbit": 0.02}, "dissociation_energy_of_Pt(PF3)2⁻_into_these_in_ωB97M-V_eV": 3.22}, {"ion pair": "e⁻ + Pt(PF3)2 → Pt(PF3)⁺ + PF3⁻ + e⁻", "eV": {"ωB97M-V": 10.67, "PBE0-D3(BJ)": 10.82, "r²SCAN-D4": 11.03, "B2GP-PLYP-D3(BJ)": 11.17}, "agreement": "They agree on its sign, and span 0.50 eV (5% of ωB97M-V's).", "of_which_eV": {"zero-point": -0.11, "spin–orbit": -0.24}}]}], "notes": ["In ωB97M-V the lowest dissociative ionisation here is e⁻ + Pt(PF3)2 → Pt(PF3)⁺ + PF3 + 2 e⁻, at 10.31 eV. It's the lowest in the other methods too.", "In ωB97M-V the lowest dissociative attachment here is e⁻ + Pt(PF3)2 → Pt(PF3)⁻ + PF3, at 0.62 eV. It's the lowest in the other methods too."]}, "structures": [{"species": "Pt(PF3)2", "spin": "singlet", "in_ωB97X-D3(BJ)": {"parts": [{"part": "Pt", "count": 1, "Hirshfeld_charge_e": -0.09}, {"part": "PF3", "count": 2, "distances_Å": {"Pt–P": 2.186}, "Hirshfeld_charge_e": 0.05}], "angles_degrees": {"P–Pt–P": [151]}, "zero_point_energy_eV": 0.577, "atoms_Å": "Pt 0.000 0.000 0.000; F 1.487 1.009 -2.728; P 1.280 1.295 -1.209; F 0.792 2.768 -1.319; F 2.764 1.577 -0.817; F -2.917 -1.334 0.621; P -1.823 -0.356 1.152; F -1.772 -0.838 2.635; F -2.719 0.900 1.354"}}, {"species": "Pt(PF3)2⁺", "spin": "doublet", "⟨S²⟩_in_ωB97M-V": 0.75, "starts_relaxed": {"by the learned potential": 18, "by DFT": 3}, "in_ωB97X-D3(BJ)": {"parts": [{"part": "Pt", "count": 1, "Hirshfeld_charge_e": 0.32, "Hirshfeld_spin": 0.92}, {"part": "PF3", "count": 2, "distances_Å": {"Pt–P": 2.292}, "Hirshfeld_charge_e": 0.34, "Hirshfeld_spin": 0.04}], "angles_degrees": {"P–Pt–P": [180]}, "zero_point_energy_eV": 0.605, "atoms_Å": "Pt 0.000 0.000 0.000; F -2.907 1.418 0.399; P -1.651 1.051 1.192; F -1.261 2.382 1.837; F -2.215 0.257 2.371; F 1.504 -2.577 -1.306; P 1.647 -1.059 -1.191; F 3.067 -0.892 -0.649; F 1.790 -0.622 -2.650"}}, {"species": "Pt(PF3)2⁻", "spin": "doublet", "⟨S²⟩_in_ωB97M-V": 0.76, "starts_relaxed": {"by the learned potential": 14, "by DFT": 2}, "in_ωB97X-D3(BJ)": {"parts": [{"part": "Pt", "count": 1, "Hirshfeld_charge_e": -0.35, "Hirshfeld_spin": 0.48}, {"part": "PF3", "count": 2, "distances_Å": {"Pt–P": 2.146}, "Hirshfeld_charge_e": -0.33, "Hirshfeld_spin": 0.26}], "angles_degrees": {"P–Pt–P": [146]}, "zero_point_energy_eV": 0.534, "atoms_Å": "Pt 0.000 0.000 0.000; F 1.499 1.183 -2.646; P 1.206 1.396 -1.096; F 0.821 2.946 -1.289; F 2.696 1.727 -0.646; F -2.938 -1.269 0.642; P -1.800 -0.273 1.137; F -1.747 -0.754 2.653; F -2.842 0.909 1.453"}}], "notes_on_the_results": {"doubts": ["ωB97M-V lies 0.31 eV outside the other functionals' range for e⁻ + Pt(PF3)2 → Pt(PF3)⁺ + PF3 + 2 e⁻, so the main value is unsure. In smaller compounds of transition metals where it did so, CCSD(T) usually lay towards the others."]}, "run_times": ["ωB97X-D3(BJ) relaxations of a neutral species, with its vibrations, and its single points in four functionals and with spin–orbit coupling, and its ions at that structure, its Hartree–Fock orbitals and its dipole in small fields, in PySCF, 2 runs (5 to 9 atoms): 330 to 1,818 s each on 8 vCPUs (AMD EPYC).", "search over the ions' shapes, conformers and spins, with the learned potential OrbMol-v2, 3 runs (4 to 9 atoms): 12 to 24 s each on 4 vCPUs (AMD EPYC).", "ωB97X-D3(BJ) relaxations of a cation, with its vibrations, and its single points in four functionals and with spin–orbit coupling, in PySCF, 2 runs (5 to 9 atoms): 326 to 1,153 s each on 8 vCPUs (AMD EPYC).", "ωB97X-D3(BJ) relaxations of an anion, with its vibrations, and its single points in four functionals and with spin–orbit coupling, in PySCF, 2 runs (5 to 9 atoms): 424 to 2,465 s each on 8 vCPUs (AMD EPYC).", "ωB97X-D3(BJ) relaxations of a neutral species, with its vibrations, and its single points in four functionals and with spin–orbit coupling, and its ions at that structure, its Hartree–Fock orbitals and its dipole in small fields, in PySCF (4 atoms): 63 s on 4 vCPUs (AMD EPYC).", "ωB97X-D3(BJ) relaxations of a cation, with its vibrations, and its single points in four functionals and with spin–orbit coupling, in PySCF (4 atoms): 135 s on 4 vCPUs (AMD EPYC).", "ωB97X-D3(BJ) relaxations of an anion, with its vibrations, and its single points in four functionals and with spin–orbit coupling, in PySCF (4 atoms): 226 s on 4 vCPUs (AMD EPYC)."]}